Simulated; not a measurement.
{"step": "Ru(tmm)(CO)3* → Ru(CO)3* + tmm*", "covered_by": "H*, 26 in the cell, or 16.1 a nm²", "abbreviations": {"tmm": "trimethylenemethane, C4H6"}, "face": "RuAl(100)", "about": "Part of a network of reactions for the thermal atomic layer deposition of RuAl on itself. The slab was cut from the crystal at rev-vdW-DF2's lattice (a = 2.993 Å), and is 8.8 Å thick, with its lowest 57% of atoms held and Al outermost. In rev-vdW-DF2 it had the lowest surface energy of 8 endings of 5 low-index faces that aren't polar, each in its smallest cell, at chemical potentials midway between those of the film's equilibria with its two neighbouring solids. In rev-vdW-DF2's tests of this slab with Cl, CO and an adatom, a finer k-mesh than the energies' moved an energy of adsorption by up to 0.02 eV (0.9%), a wider cell (where the site was the same) by 0.02 eV (0.9%), and more held layers by 0.02 eV (1.2%), where the percentages are of those energies' mean size.", "method": "Plane-wave PAW DFT in our DFT code. rev-vdW-DF2 made the structures and vibrations, from starts that learned potentials proposed, and r²SCAN+rVV10, optB88-vdW and RPBE are single points on those structures. optB88-vdW is close kin to rev-vdW-DF2, so their agreement shows little. RPBE has no dispersion, so it binds large fragments too weakly, to the slab and to each other. A star marks what is adsorbed. Energies are electronic, with no zero-point energy unless they say so. PET-MAD ran with D3 dispersion. The slab is Al72Ru54, with its lowest 72 atoms held, in a cell of 1.61 nm² by 27.5 Å, with a dipole correction. Its k-mesh is 2×2 shifted for structures and 3×3 for energies, which are extrapolated from a Gaussian smearing of 0.2 eV. Each energy had a search for lower electronic states. rev-vdW-DF2's also tested for a magnet, and the other methods have spin only where it found one. In a bond or a structure the slab's atoms are marked (s) and the layer's (l), and z is from the slab's highest atom under the layer alone. Atoms count as bonded within 1.22 times the sum of their covalent radii plus 0.1 Å, and hollows of different stacking aren't told apart. Wavenumbers are with the slab held still, so by the reduced mass the stretch of a bond to one of its atoms is too low, by up to about half where that atom is much the lighter. The layer is held still too, so the stretch of a heavy atom's bond to one of its light atoms can be several times too low. The layer's copies are spectators, and whatever the equation names is added to them. Every structure has that same count, which stay whole on the slab but are arranged anew, and its energy is taken against the layer alone, as its own search arranged it, which needn't be the lowest way. What is added can squeeze the spectators into the rest of a small cell, which can cost more than on a wide face at this coverage. Only a metal atom that is added, bare or in a complex, may bond to spectators, and not if one of its ligands is their like. Any other bond to one counts as another species, and so as another step. Whether such a layer would form, or last at a process's temperature, isn't tested here. Each reactant and product is at its lowest found, in a cell of its own with the whole layer. But Ru(tmm)(CO)3* was sought by landing the free molecule, so a lower form may lie behind a barrier. A path may pass through such a form, and the values still count from the given one.", "the_layer_alone_in_rev-vdW-DF2": {"copies_by_their_bonds": {"H to 1 Ru": 15, "H to 1 Al": 11}}, "search": "The learned potential PET-MAD began 32 scans, tried tops in 160 further arrangements of the spectators, and refined the lowest. DFT tried 4 of its lowest paths, and a lower one may exist. Moves between sites, of the spectators too, are taken to be faster than the step.", "known_errors": ["Against 15 barriers of small molecules on Ru, Rh, Ir and NiAl, derived from measurements (three are those of functionals that match molecular beams, one of them RPBE), the mean absolute error was 0.41 eV (46% of the mean size) in rev-vdW-DF2, 0.50 (55%) in r²SCAN+rVV10, 0.35 (39%) in optB88-vdW and 0.16 (18%) in RPBE. On average rev-vdW-DF2 put the 7 from the gas 0.56 eV (77%) too low, the 5 splittings on the surface 0.29 eV (31%) too low and the 3 recombinations 0.28 eV (22%) too high. In rev-vdW-DF2, 29 differences between them of over 0.2 eV (0.87 on average) were 58% off, and 86% had the right sign. So rev-vdW-DF2 missed our pass mark (0.2 eV and 25%, with differences under 50% off and 85% right in sign). RPBE met it. Trends between faces are barely tested. No measured case had a halogen, a precursor or a large ligand, or was on Mo or a silicide.", "In all 26 whole reactions that were checked against tabulated enthalpies (of metal halides, carbonyls and RuO₄), all four methods put the way from the gaseous precursor to the film too far uphill, by a mean 1.6 to 1.9 eV a molecule (47% to 57% of the mean size). Their spread doesn't show this error, and how it's shared among the steps is unknown.", "That check is of clean faces. Among spectators only two values were checked, water's binding among O on Ru and CO's barrier to burning among O on Rh (with 0.44 of a layer, against the measured 0.5), and the mean absolute error was 0.18 eV (20% of the mean size) in rev-vdW-DF2, 0.33 (37%) in r²SCAN+rVV10, 0.18 (21%) in optB88-vdW and 0.27 (30%) in RPBE. These are too few for a pass.", "A lower arrangement may exist. A fragment that is no step's reactant has seldom had such a start.", "Of 161 random states and tops on covered faces, a search twice as long from another seed found one lower by over 0.1 eV for 29 (18%), by 1.12 eV at most, and only a higher one for 25. It found one for 1 of the 2 that had none.", "In 14 random cases with no spin in the narrower cells, VASP's r²SCAN+rVV10 gave the saddles' heights over their two ends within 0.008 eV of this program's on average (1.0% of their mean size), and 0.04 eV at worst."], "outcome": "The top is a saddle that was converged on DFT's forces, with a negative curvature along its mode. DFT relaxations from its two sides gave the structures before and after it. Those could stop at 0.05 eV/Å, so either may be a shelf and no true minimum. It's the highest point of a path of several stages, not all of which DFT followed. The reactants are still whole on both sides of this saddle, so it only changes how they're bound. ", "top_above_the_reactants_eV": {"covered": {"rev-vdW-DF2": 0.06}, "clean": {"rev-vdW-DF2": 0.27, "r²SCAN+rVV10": 0.34, "optB88-vdW": 0.27, "RPBE": 0.3}}, "top_above_the_free_molecule_eV": {"covered": {"rev-vdW-DF2": -2.15, "r²SCAN+rVV10": -2.16, "optB88-vdW": -2.3, "RPBE": -0.22, "range": "2.08 eV, 122% of their mean size (0.15 eV without RPBE)", "signs": "agree"}, "clean": {"rev-vdW-DF2": -1.27, "r²SCAN+rVV10": -1.19, "optB88-vdW": -1.43, "RPBE": 0.05}}, "rise_of_the_top_from_the_clean_face_eV": {"rev-vdW-DF2": -0.88, "r²SCAN+rVV10": -0.98, "optB88-vdW": -0.87, "RPBE": -0.27, "range": "0.71 eV, 95% of their mean size (0.11 eV without RPBE)", "signs": "agree"}, "entrance": "PET-MAD pressed the molecule through the layer onto the slab and lifted it off in several ways, and DFT relaxed only the highest point of the lowest one or two, with the height of its centre held and springs that keep its bonds from stretching far, which can raise it. A point whose layer then moved by over 0.8 Å is passed over, so the easiest way in may be lower. It lay 3.0 Å from the slab, and at -0.74 eV against the free molecule in rev-vdW-DF2. So no clear barrier over the gas was seen, but the potential may hide one further in. In rev-vdW-DF2 it takes 0.5 eV/Å to hold it there, so it's on a steep slope, and the top lies elsewhere.", "rates": {"about": "By transition-state theory, at kT/h over the highest in free energy of the top and the two sides, with no tunnelling, diffusion or count of equivalent paths. Where two fragments meet, a constant is per site, and is to be multiplied by both coverages. The adsorbate's atoms vibrate harmonically on a rigid slab, with imaginary modes and those under 50 cm⁻¹ raised to that, which understates the entropy of what is loosely bound. They leave out the layer's own vibrations and the entropy of its arrangements. The products apart have no energy here, so no rise to them is counted.", "°C": [200, 300, 400], "forward": {"rev-vdW-DF2_zero_point_change_to_the_top_eV": -0.11, "rev-vdW-DF2_prefactor_over_the_top_at_300_°C_per_s": "3.5e+12", "log10_rate_constant_per_s": {"rev-vdW-DF2": [13.0, 13.0, 13.0], "r²SCAN+rVV10": [6.3, 7.4, 8.2], "optB88-vdW": [13.0, 13.1, 13.1], "RPBE": [12.4, 12.5, 12.5], "range": [6.7, 5.7, 4.9], "range_without_RPBE": [6.7, 5.7, 4.9]}}, "from_the_gas": {"about": "Of an ideal gas that is trapped at every collision, and then either leaves or takes this step, on 15 sites a nm². It assumes a free way to where the path begins, which may be a ready hole in the layer, so the real chance may be orders of magnitude lower.", "collisions_per_site_and_s_at_10_Pa": [5200.0, 4700.0, 4400.0], "log10_chance_per_collision_if_the_way_in_is_free": {"rev-vdW-DF2": [0.0, 0.0, 0.0], "r²SCAN+rVV10": [0.0, 0.0, 0.0], "optB88-vdW": [0.0, 0.0, 0.0], "RPBE": [-3.7, -4.2, -4.5], "range": [3.7, 4.2, 4.5], "range_without_RPBE": [0.0, 0.0, 0.0]}}}, "in_rev-vdW-DF2": {"apart": {"Ru(tmm)(CO)3*": "Ru to 1 Al; C to 1 Al; O to 1 Al (×2)"}, "along_the_path": {"before": {"parting_Ru1–C2_Å": 2.22, "bonded": "Ru to 1 Al; C to 1 Al (×3); O to 1 Al (×2)"}, "top": {"eV_against_the_top_on_the_structures_mesh": 0.0, "parting_Ru1–C2_Å": 2.17, "bonded": "Ru to 1 Al; C to 1 Al (×4); O to 1 Al (×2)"}, "after": {"eV_against_the_top_on_the_structures_mesh": -1.16, "parting_Ru1–C2_Å": 2.34, "bonded": "Ru to 2 Al; C to 1 Al (×4); O to 1 Al (×2)"}}, "at_the_top": {"bonds_to_the_slab_Å": {"Ru1–Al(s)": [2.67], "C6–Al(s)": [2.41], "C9–Al(s)": [2.04], "C14–Al(s)": [2.23], "O15–Al(s)": [2.02], "C16–Al(s)": [2.06], "O17–Al(s)": [1.94]}, "own_bonds_Å": {"Ru1–C2": 2.17, "Ru1–C5": 2.5, "C2–C5": 1.45, "C5–C6": 1.43, "C5–C9": 1.45, "Ru1–C12": 1.87, "C12–O13": 1.15, "Ru1–C14": 1.9, "C14–O15": 1.23, "Ru1–C16": 2.0, "C16–O17": 1.28}, "bader_charge_e": -2.48, "bader_charges_e": {"Ru1": 0.61, "C2": -0.17, "C5": -0.02, "C6": -0.46, "C9": -0.59, "C12": 0.99, "O13": -1.08, "C14": 0.37, "O15": -1.24, "C16": 0.04, "O17": -1.27}, "work_function_eV": {"the_layer_alone": 5.49, "with_it": 5.28}, "wavenumbers_cm-1": "66i 52 57 83 88 105 149 165 173 182 213 230 295 312 322 372 391 402 418 439 450 461 480 508 527 580 615 634 678 734 864 875 922 971 1010 1029 1069 1275 1293 1315 1411 1427 1439 1554 2026 2806 2867 3008 3010 3034 3093", "to_the_nearest_spectators_Å": ["H10–H(l) 1.94", "H8–H(l) 2.05", "H8–H(l) 2.21"], "structure_Å": "Ru1 0.00 0.00 2.25; C2 -1.68 -0.02 3.62; H3 -1.26 -0.53 4.50; H4 -2.19 0.91 3.86; C5 -2.31 -0.88 2.64; C6 -1.61 -2.08 2.27; H7 -0.85 -2.47 2.95; H8 -2.25 -2.92 1.90; C9 -3.53 -0.46 1.97; H10 -4.28 -1.27 2.05; H11 -3.96 0.45 2.41; C12 1.03 0.67 3.66; O13 1.67 1.10 4.52; C14 1.50 -1.01 1.66; O15 2.33 -1.91 1.72; C16 -0.06 1.82 1.41; O17 0.59 2.90 1.61; Al(s) 0.73 -0.28 -0.30; Al(s) -1.39 -2.33 -0.11; Al(s) -3.47 -0.34 -0.07; Al(s) 2.78 -2.39 -0.18; Al(s) -1.34 1.65 -0.20; Al(s) 0.68 3.75 -0.13; H(l) -5.68 -2.51 1.53; H(l) -3.49 -4.50 1.54; H(l) -3.59 -2.51 0.19"}}, "notes": ["On the clean face, the reactants are still whole on both sides of the saddle, so it only changes how they're bound.", "The two faces' tops are bound in unlike ways, so their difference includes a change of path.", "Where a top lies below the reactants or the products, the barrier is only the rise to the higher of those."], "run_times": ["a search for a fragment's layers with the learned potential PET-MAD (164 atoms): 2,407 s on 16 vCPUs (Intel Xeon).", "anneals by molecular dynamics, and relaxations with a learned potential, and not DFT (152 atoms): 103 s on one shared H100.", "relaxations with a learned potential, and not DFT (152 atoms): 1 s on one shared H100.", "rev-vdW-DF2 relaxation of a slab in our DFT code, 4 runs (152 atoms): 57 to 400 s each on 16 vCPUs (AMD EPYC, Intel Xeon).", "rev-vdW-DF2 single point on a slab in our DFT code, with a search for lower electronic states, 4 runs (152 to 169 atoms): 84 to 512 s each on 16 vCPUs (AMD EPYC, Intel Xeon).", "a search for a fragment's poses with the learned potential PET-MAD (143 atoms): 1,227 s on 16 vCPUs (AMD EPYC).", "a search for a step's saddles with the learned potential PET-MAD, 2 runs (143 to 169 atoms): 6,051 to 6,576 s each on 16 vCPUs (AMD EPYC, Intel Xeon).", "a search for a fragment's poses among spectators with the learned potential PET-MAD (169 atoms): 1,529 s on 16 vCPUs (AMD EPYC).", "rev-vdW-DF2 search for a saddle and its ends in our DFT code, with the learned potential PET-MAD choosing the steps (169 atoms): 12,044 s on 16 vCPUs (Intel Xeon).", "r²SCAN+rVV10 single point on a slab in our DFT code, with a search for lower electronic states, 2 runs (152 to 169 atoms): 183 to 423 s each on 16 vCPUs (AMD EPYC, Intel Xeon).", "optB88-vdW single point on a slab in our DFT code, with a search for lower electronic states, 2 runs (152 to 169 atoms): 80 to 156 s each on 16 vCPUs (AMD EPYC, Intel Xeon).", "RPBE single point on a slab in our DFT code, with a search for lower electronic states, 2 runs (152 to 169 atoms): 87 to 120 s each on 16 vCPUs (Intel Xeon).", "rev-vdW-DF2 force constants of an adsorbate by finite differences in our DFT code, 3 runs (169 atoms): 1,054 to 2,048 s each on 16 vCPUs (AMD EPYC, Intel Xeon)."]}